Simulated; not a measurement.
{"material": "amorphous Ge₂₈Se₅₃S₁₉", "nominal_atomic_percent": {"Ge": 28.0, "S": 19.0, "Se": 53.0}, "how_its_cells_were_made": "A learned potential (a NEP) cooled 6 melts of about 100 atoms (starting temperature 1200 K) at 0.7 K/ps, under 0.3 GPa, and another, PET-MAD, annealed them. VASP, in r²SCAN+rVV10 without spin, then relaxed each glass's atoms and volume at 0 K. The melts were cooled under a load, which was chosen to bring six trial glasses near their measured densities. So fast a quench leaves more disorder than a real glass has, and the composition may really crystallise or unmix.", "cells": 6, "density": {"method": "The volume that VASP's r²SCAN+rVV10 gave after the learned potential's quench.", "known_error": "It was about 4% under the measured density in 32 chalcogenide glasses and films.", "g_per_cm3": 3.77}, "thermal_conductivity": {"method": "Calculated by the harmonic theory of Allen and Feldman, in r²SCAN+rVV10 without spin, by our plane-wave PAW DFT code. That relaxed each cell's atoms again at its volume, to 0.003 eV/Å, and found its force constants by perturbation theory, at 300 eV and Γ. They were interpolated to 4×4×4 wavevectors, with the long-ranged forces of the Born charges. A mode's diffusivity sums its couplings to the others by the heat flux, and we gave that sum's delta function a Gaussian's standard deviation of 0.46 to 0.47 meV, which is four spacings of the lower half of the modes. The modes have Bose–Einstein statistics, and the structure is frozen at every temperature. Anharmonicity, the long free paths of sound waves, any electrons' heat and a film's interfaces are left out.", "known_error": "It usually reads low, and it failed its check on changes. For about 35 chalcogenide glasses and films at room temperature, it gave a median of about 0.75 of the measured value, and 0.6 to 1.15 for eight in ten. Most bulk selenides read about 0.7, as did Ge₂Sb₂Te₅, the best-measured film, while one laboratory's films and two Te-rich glasses mostly read high. It followed the changes among bulk Ge–Ga–Se glasses, but among like tellurides it did worse than assuming none. Other temperatures are unchecked, and many such glasses soften or crystallise below 600 K.", "numerical_tests": "In tests on about ten chalcogenide cells, another k-point moved the value at 300 K by up to 4%, and the recommended 500 eV by about 1% at most. Leaving out the Born charges' forces lowered it by 2 to 6%. VASP's force constants, with our own sum, gave 7% more in one cell. Twice the atoms moved GeSe₂'s by −1 ± 3%.", "at_300_k_w_per_m_k": 0.143, "its_standard_error_over_the_cells": 0.004, "by_cell_at_300_k_w_per_m_k": {"1": 0.137, "2": 0.153, "3": 0.153, "4": 0.152, "5": 0.136, "6": 0.128}, "thermal_diffusivity_at_300_k_mm2_per_s": 0.113, "by_temperature_w_per_m_k": {"100 K": 0.126, "150 K": 0.135, "200 K": 0.14, "250 K": 0.142, "300 K": 0.143, "400 K": 0.145, "500 K": 0.145, "600 K": 0.146}}, "minimum_thermal_conductivity": {"method": "Cahill and Pohl's formula, for comparison, with the speeds of sound from Voigt's averages of VASP's r²SCAN+rVV10 elastic constants. For those a learned potential proposed how the ions follow a strain.", "known_error": "It reads high. For about 35 chalcogenides, the value at 300 K was a median 1.3 times the measured one, and 1.1 to 2.1 for eight in ten. Such cells' Young's moduli average about 14% under the measured ones, so the speeds are probably a little low.", "longitudinal_and_transverse_speeds_km_per_s": [2.17, 1.18], "at_300_k_w_per_m_k": 0.26, "at_high_temperature_w_per_m_k": 0.26}, "thermodynamics": {"method": "Our harmonic sums over the same r²SCAN+rVV10 modes of our DFT code, at constant volume.", "known_error": "They weren't checked against measurements. They leave out anharmonicity, expansion, the glass transition and the configurational entropy.", "heat_capacity_j_per_g_k": {"100 K": 0.226, "150 K": 0.28, "200 K": 0.31, "250 K": 0.327, "300 K": 0.338, "400 K": 0.349, "500 K": 0.355, "600 K": 0.358}, "vibrational_entropy_at_300_k_j_per_k_and_mole_of_atoms": 37.4, "zero_point_energy_mev_per_atom": 32.5}, "vibrations": {"method": "Our sums over the same harmonic r²SCAN+rVV10 modes and Allen–Feldman diffusivities of our DFT code, with the cells pooled. A participation ratio is 1 where all atoms share a mode's energy equally.", "known_error": "They weren't checked against measurements. In four cells of various glasses, VASP's wavenumbers agreed within about 5 cm⁻¹ (root mean square). So small a cell describes the lowest band poorly, and overstates a localised mode's participation ratio.", "columns": ["per cent of the modes", "their mean diffusivity in mm²/s", "per cent of the conductivity at 300 K", "their mean participation ratio at Γ", "per cent of the infrared intensity at Γ, by the Born charges of every cell"], "by_wavenumber_per_cm": {"0 to 50": [13.4, 0.318, 40.7, 0.41, 0.3], "50 to 100": [22.7, 0.167, 36.1, 0.42, 2.0], "100 to 150": [16.1, 0.087, 13.2, 0.35, 4.4], "150 to 200": [6.9, 0.029, 1.8, 0.15, 2.7], "200 to 250": [9.6, 0.013, 1.1, 0.1, 11.7], "250 to 300": [14.4, 0.036, 4.3, 0.15, 31.7], "300 to 350": [6.7, 0.021, 1.1, 0.09, 17.2], "350 to 400": [8.4, 0.026, 1.6, 0.06, 26.9], "400 to 450": [1.8, 0.007, 0.1, 0.04, 3.2], "500 to 550": [0.1, 0.0, 0.0, 0.02, 0.0]}}, "dielectric_response": {"method": "Perturbation theory in r²SCAN+rVV10 by our DFT code, on one shifted k-point, with the ions' part from the harmonic modes at Γ. One soft mode can dominate that part in a cell, so these are medians over every cell.", "known_error": "These weren't checked against measurements, and defect levels in a quenched cell's gap can inflate them. In 99 chalcogenide cells the electronic constant was a median 6% above that of a method in VASP, and the static one 9%.", "electronic_dielectric_constant": 5.5, "static_dielectric_constant": 7.26, "mean_born_charges_e": {"Ge": 2.41, "S": -1.28, "Se": -0.81}}, "run_times": ["r²SCAN+rVV10 relaxation, perturbation theory with a field and Allen–Feldman sums in our DFT code, 6 runs (100 atoms): 874 to 1,060 s each on 16 vCPUs (AMD EPYC)."]}